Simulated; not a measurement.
{"formula": "Cs2SbBr6Cl", "space_group": "Fm-3m", "property": "refractive index and optical absorption", "method": {"name": "r²SCAN+rVV10 by independent particles, moved to HSE06's gap, without excitons, local fields, phonons or spin–orbit coupling", "program": "dft", "known_error": "In our tests on 54 crystals with direct gaps over 1.2 eV, it missed the refractive index measured below the gap by 3% on average, while Abbe numbers were about a quarter too high, and absorption near the edge was often only half the measured."}, "notes": ["The onsets share the error of HSE06's gap. In our tests on 31 oxides and halides of Zn, Cd, Ga, In, Ge, Sn or Sb, HSE06's gap was nearly always narrower than the measured one, by 0.55 eV on average."], "caution": "Some of these results are doubtful; see the notes after them.", "structure": {"cell": {"a": 11.29}, "sites": [["Cs", "8c", 0.25, 0.25, 0.25], ["Sb", "4a", 0, 0, 0], ["Br", "24e", 0.2319, 0, 0], ["Cl", "4b", 0.5, 0.5, 0.5]], "relaxed_in": "r²SCAN+rVV10", "starting_structure": "a calculated one from the Alexandria database"}, "values": {"refractive_index_at_long_wavelengths": 2.49, "electronic_permittivity": 6.19, "refractive_index_at_589_nm": 2.43, "abbe_number": null, "onset_of_direct_absorption_at_1_per_μm_eV": 1.66, "onset_above_band_gap_eV": 0.81, "onset_of_direct_absorption_at_10_per_μm_eV": 1.79, "direct_absorption_at_589_nm_per_μm": 46, "efficiency_of_an_ideal_solar_cell_0.5_μm_thick_by_direct_absorption_percent": 11.9}, "ground_state": {"method": "r²SCAN+rVV10", "program": "dft", "energy_above_hull_meV_per_atom": 80, "magnetic_order": "none"}, "notes_on_the_results": {"notes": ["Every transition is moved up by 0.49 eV, which makes the least direct gap 1.65 eV, as in HSE06. The band gap in HSE06 is 0.85 eV, and without phonons nothing is absorbed between the two.", "The transition across r²SCAN+rVV10's least direct gap, at X, is allowed: its Kane energy 2|p|²/m is 1.56 eV, as a mean over polarisations.", "Up to 9 eV, the mean ε₂, smoothed by 0.1 eV, has peaks of 17 at 1.9 eV, 4.5 at 5.2 eV, 3.7 at 6.4 eV and 4.7 at 8.0 eV.", "Light of 589 nm lies above the direct gap, so the index there is the real part of a complex one, which we haven't tested and which can change fast with the wavelength. The index doesn't rise from 656 nm to 486, where it is 4.91 and 0.42, so it has no Abbe number.", "Sunlight (AM1.5G) offers 52.3 mA/cm² above the band gap of 0.85 eV, of which a film 500 nm thick on a mirror, with no reflection at its front, absorbs 23.7 by direct transitions. With only the radiative loss of a perfect absorber with that gap, a film's efficiency would be 11.9%. With so indirect a gap a real film also absorbs with a phonon's help, as silicon does, and could be far more efficient.", "The remaining notes are on the crystal's structure and ground state.", "In r²SCAN+rVV10, a gap as narrow as this crystal's is often half the real one, or less."]}, "run_times": {"this_property": ["HSE06 single point with band energies (10 atoms, 4×4×4 k-mesh, bands at 2 k-points): 33 s on 16 vCPUs (Intel Xeon).", "r²SCAN+rVV10 single point with independent-particle optics (10 atoms, 5×5×5 k-mesh, 103 bands, k·p interpolation between the k-points): 38 s on 4 vCPUs (Intel Xeon).", "r²SCAN+rVV10 single point with independent-particle optics (10 atoms, 5×5×5 k-mesh, 1 k-point for the optics, 18 empty bands): 30 s on 4 vCPUs (Intel Xeon).", "Together these used 13 vCPU-minutes."]}}